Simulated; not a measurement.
{"formula": "Na3NpPu2Se6", "space_group": "C2/m", "property": "orbital make-up of the electronic states", "method": {"name": "r²SCAN+rVV10, with Löwdin's projections of the states", "program": "our DFT code", "known_error": "In our tests on 61 crystals, our DFT code and VASP agreed within 0.05 eV on a centre and 1 point on a share nine times in ten, but another choice of orbitals often changes a share by 10 to 60% of itself, and typically moves a centre by 0.1 eV, or by 0.3 for an early metal's d and 0.7 for a metal's p."}, "notes": ["Our DFT code projects the states on free atoms' orbitals, made orthogonal by Löwdin's method, and our own script averages over energy, so counts and shares are approximate.", "A shell's centre is the mean energy of the middle 80% of its filled states, over all its element's atoms, and its marks are the means around their 10% and 90% points. Its count includes its share of the bonds, so a formally empty shell has one too.", "In reality the 5f states of Np and Pu are much changed by spin–orbit coupling and by correlation, which are left out, so their figures are only a rough guide.", "The shares of the highest filled and the lowest empty state are means over any states that are degenerate with them. Those within 0.3 eV can differ, since a flatter band nearby can outweigh that state.", "The rest of the states lies in shells that aren't named, such as most elements' outer s, or in no orbital, as between the atoms. Most metals' empty p shells aren't projected on, so their neighbours' counts and shares take in part of that weight.", "The d shells of Np and Pu are wide enough to take in part of the neighbours' states, so their weight in the filled states can be too high.", "These states are calculated without spin–orbit coupling, which would split Se 4p.", "The remaining notes are on the crystal's structure and ground state.", "A partly filled 5f shell has several states in r²SCAN, and a calculation can end in one that is up to 0.1 eV per atom above the lowest, with another gap and another ranking of the magnetic orders.", "The ground state's moments on neptunium and plutonium are the spins alone, without the orbital moments that spin–orbit coupling brings. The real moments on neptunium and plutonium, and their order, may be quite different, or they may vanish.", "r²SCAN puts the filled 5f levels of neptunium and plutonium too high and the empty ones too low, so the real gap may be much wider than r²SCAN's.", "r²SCAN+rVV10 can choose the wrong magnetic order, or give one to a crystal that really has none."], "caution": "The crystal's structure or ground state is in some doubt; see the notes after the results.", "structure": {"cell": {"a": 7.296, "b": 12.766, "c": 7.247, "beta": 109.8}, "sites": [["Na", "2a", 0, 0, 0], ["Na", "4g", 0, 0.3327, 0], ["Np", "2d", 0, 0.5, 0.5], ["Pu", "4h", 0, 0.1668, 0.5], ["Se", "4i", 0.2452, 0, 0.7371], ["Se", "8j", 0.2459, 0.3331, 0.7372]], "relaxed_in": "r²SCAN+rVV10", "starting_structure": "a calculated one from the Alexandria database"}, "values": {"filled_shells": {"Np 6d": {"electrons_per_atom": 1.9, "centre_eV": null, "lower_mark_eV": null, "upper_mark_eV": -2.2}, "Np 5f": {"electrons_per_atom": 4.2, "centre_eV": -0.62, "lower_mark_eV": -2.0, "upper_mark_eV": -0.3}, "Pu 6d": {"electrons_per_atom": 2.0, "centre_eV": null, "lower_mark_eV": null, "upper_mark_eV": -2.2}, "Pu 5f": {"electrons_per_atom": 5.3, "centre_eV": -1.01, "lower_mark_eV": -2.3, "upper_mark_eV": -0.5}, "Se 4p": {"electrons_per_atom": 4.7, "centre_eV": -2.86, "lower_mark_eV": -4.0, "upper_mark_eV": -1.9}}, "shares_within_0.3_eV_of_the_valence_band_top_percent": {"Np 5f": 54, "Pu 5f": 24, "Se 4p": 17, "Pu 6d": 3, "Np 6d": 1, "the rest": 1}, "shares_within_0.3_eV_of_the_conduction_band_bottom_percent": {"Pu 5f": 89, "Se 4p": 4, "Pu 6d": 2, "Np 6d": 2, "Np 5f": 2, "the rest": 1}, "shares_of_the_highest_filled_state_percent": {"Np 5f": 36, "Se 4p": 36, "Pu 5f": 26, "Pu 6d": 1, "the rest": 1}, "shares_of_the_lowest_empty_state_percent": {"Pu 5f": 94, "Np 6d": 3, "Pu 6d": 1, "Se 4p": 1, "the rest": 1}, "other_spins_edge_below_the_valence_band_top_eV": 1.66, "other_spins_edge_above_the_conduction_band_bottom_eV": 1.08, "top_and_bottom_have_opposite_spins": false}, "ground_state": {"method": "r²SCAN+rVV10", "program": "our DFT code", "energy_above_hull_meV_per_atom": 0, "magnetic_order": "ferromagnetic", "kind_of_order_is_decided_in_this_method": false}, "notes_on_the_results": {"notes": ["Part of Np 6d lies far down, among the s bands, which pull its lower mark down to −12.9 eV, and can pull its centre too, which comes out at −4.23 eV, so neither is given as a value.", "Part of Pu 6d lies far down, among the s bands, which pull its lower mark down to −12.9 eV, and can pull its centre too, which comes out at −4.66 eV, so neither is given as a value.", "Energies are from the valence-band top, and states are counted down to −12 eV, or −17 for Np 6d, Pu 6d and Se 4p. A shell may have gaps between its marks, so its centre is a mean and needn't be a level. Weight in a distant band can pull a mark far out, and the centre too.", "The remaining notes are on the crystal's structure and ground state.", "The magnetic order is undecided, since the lowest states are too close to rank with confidence."]}, "run_times": {"this_property": ["Our DFT code, r²SCAN+rVV10 single point with density of states (12 atoms, 5×5×5 k-mesh, 648-point k-mesh for the density of states, spin-polarised): 5.5 min on 16 vCPUs (Intel Xeon)."]}}